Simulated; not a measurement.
{"pair": "Cd–Bi", "atomic_numbers": [48, 83], "series": ["Short-range repulsion between Cd and another atom", "Short-range repulsion between Bi and another atom"], "about": "The energy of two neutral atoms as they're pushed together, over that of the separate atoms in the same method. It sets how an ion scatters and slows in plasma etching, sputtering and implantation. Each value is that of the lowest electronic state found with the nuclei at rest. A real collision can be too fast to stay in that state, and can eject electrons, and in a solid the neighbours change the last few eV.", "method": "All-electron calculations in PySCF, spin-unrestricted, with scalar relativity (spin-free X2C), Gaussian nuclei, density fitting and no spin–orbit coupling. The basis is Dyall's uncontracted all-electron triple-zeta one, to which we added even-tempered diffuse functions, and d and f functions in its gaps. It has no counterpoise correction. Of the functionals, r²SCAN is the main one, and only ωB97M-V has a term for dispersion.", "search": "At each distance r²SCAN searched the spins and the numbers of filled σ, π, δ and φ orbitals, in the like double-zeta basis, with real orbitals and the symmetry C2v. It moved one electron at a time, tried the neighbouring distances' configurations and orbitals, and tried opposite spins on the two atoms. The other methods ranked up to twelve of its configurations within 2 eV of its lowest, in that basis. Its own lowest few and each of theirs were then run in the triple-zeta basis, where each method gives its lowest. They all start from r²SCAN's orbitals, so they can miss a state that it puts higher or lacks, as where Hartree–Fock would part the two spins further, or slide into another of the same symmetry. No solution's stability was tested, so one may be a saddle point, and too high. For each free atom, up to eight within 2 eV were run in every method. A d-block atom was also run from every high-spin filling of its s and d orbitals, and of their hybrids. Under about 100 eV, Hartree–Fock then made a like search of its own for the pair, and gives the lower of its two results. MP2 and CCSD(T) weren't run on that search's states.", "correlated_methods": "CCSD(T) is unrestricted MP2 in the triple-zeta basis, plus the difference between CCSD(T) and MP2 in the double-zeta one, without its highest empty orbitals. For the pair it's the lowest over the configurations that are lowest in r²SCAN, ωB97M-V or MP2. A run with an amplitude over 0.6 has broken down, and isn't counted, for the pair or for an atom. CCSD(T) also needs the same Hartree–Fock determinant in both bases. So under 100 eV it isn't given where a jump in the difference between their MP2 correlation energies suggests otherwise, as at about 0.2% of points. MP2 and CCSD(T) correlate the outer 27 of the 131 electrons, and are given only at distances where a gap still lies between those and the rest. In MP2 tests of four heavy pairs that freeze shallow shells, that raised the repulsion by up to 4% at 20 to 110 eV, and by up to 16% at a few eV.", "formulas": "ZBL, Kr–C and Molière aren't calculations of this pair. They're the general screened Coulomb formulas that simulators of sputtering and implantation use, with the last two on Firsov's screening length, as in SDTrimSP's manual (Mutzke et al., report IPP 2019-02).", "numerical_checks": "A sample of 89 pairs was searched again, about twice as widely. Atoms with open d shells are the hardest to search, and there is one such atom in 39 of those pairs, and two in 14. Of the sample's 1845 distances, the second search was over 0.05 eV lower at 5 (at worst by 0.08 eV, for Mg–La at 2.2 Å, or 4% of its energy of 2.11 eV), and the first at 4 (at worst by 0.12 eV, for Br–Zr at 2 Å, or 7.1% of its energy of -1.67 eV). At 24 test geometries of 12 pairs, a much finer grid, exact integrals on the same density, and dropping fewer nearly dependent functions each moved r²SCAN's repulsion by at most 0.004 eV, and at most 0.7%.", "lab_check": "This sort of pair hasn't been checked against measurements, which we have only for pairs of noble gases. Pairs of noble gases missed our check against 26 curves of 14 pairs, which were fitted to the scattering of fast beams between 1954 and 1974, and mostly come from one review (Leonas, Sov. Phys. Usp. 15, 266 (1973)). At the middles of those curves, from 0.4 to 78 eV, r²SCAN's closest approach is off by a mean 5.4% (the mark was 5%, the signed mean is +3.7% and the worst 13%), CCSD(T)'s by 5.4% and the ZBL formula's by 9.7%. In its changes between pairs, of a mean 0.61 Å, r²SCAN is off by 21% (the mark was a third), with the right sign in 219 of the 222 over 0.1 Å.", "doubts": ["All the methods lack spin–orbit coupling, which is strong in Bi. In rough tests of six pairs with W, Pt, Pb or Bi (smeared r²SCAN without spin, in the double-zeta basis), it raised the repulsion by 8 to 48% at 2 to 5 eV, and moved it by up to 5% near 35 eV, and by at most 0.6% over 200 eV. So the last few eV are probably too low, and the free atom's spin needn't be the real one's."], "free_atoms_in_r²SCAN": {"Cd": {"spin": 0, "highest_filled_level_eV": -5.84}, "Bi": {"spin": 3, "highest_filled_level_eV": -5.56}}, "energies_eV": [{"distance_Å": 0.4, "r²SCAN": 8719.0, "LDA": 8695.5, "PBE0": 8712.9, "ωB97M-V": 8717.9, "Hartree–Fock": 8731.0, "ZBL": 9487.1, "Kr–C": 8194.9, "Molière": 9961.9}, {"distance_Å": 0.45, "r²SCAN": 6113.9, "LDA": 6094.2, "PBE0": 6109.3, "ωB97M-V": 6113.4, "Hartree–Fock": 6125.5, "ZBL": 6677.1, "Kr–C": 5690.6, "Molière": 7185.0}, {"distance_Å": 0.5, "r²SCAN": 4439.1, "LDA": 4422.0, "PBE0": 4435.6, "ωB97M-V": 4439.2, "Hartree–Fock": 4451.7, "ZBL": 4807.7, "Kr–C": 4041.8, "Molière": 5259.8}, {"distance_Å": 0.6, "r²SCAN": 2507.9, "LDA": 2494.3, "PBE0": 2505.8, "ωB97M-V": 2509.1, "Hartree–Fock": 2520.8, "ZBL": 2627.5, "Kr–C": 2150.5, "Molière": 2909.7}, {"distance_Å": 0.7, "r²SCAN": 1458.9, "LDA": 1447.8, "PBE0": 1457.3, "ωB97M-V": 1460.2, "Hartree–Fock": 1471.5, "ZBL": 1514.0, "Kr–C": 1206.5, "Molière": 1658.5}, {"distance_Å": 0.8, "r²SCAN": 874.4, "LDA": 865.9, "PBE0": 873.3, "ωB97M-V": 875.5, "Hartree–Fock": 883.8, "ZBL": 907.7, "Kr–C": 702.7, "Molière": 965.6}, {"distance_Å": 0.9, "r²SCAN": 544.8, "LDA": 538.4, "PBE0": 544.1, "ωB97M-V": 545.8, "Hartree–Fock": 552.2, "MP2": 546.9, "CCSD(T)": 548.2, "ZBL": 561.8, "Kr–C": 420.4, "Molière": 571.1}, {"distance_Å": 1.0, "r²SCAN": 348.6, "LDA": 343.3, "PBE0": 348.2, "ωB97M-V": 349.6, "Hartree–Fock": 355.7, "MP2": 349.9, "CCSD(T)": 351.3, "ZBL": 357.2, "Kr–C": 256.4, "Molière": 342.1}, {"distance_Å": 1.1, "r²SCAN": 225.3, "LDA": 221.0, "PBE0": 225.1, "ωB97M-V": 226.1, "Hartree–Fock": 231.4, "MP2": 225.7, "CCSD(T)": 227.2, "ZBL": 232.5, "Kr–C": 158.7, "Molière": 206.9}, {"distance_Å": 1.2, "r²SCAN": 146.2, "LDA": 142.7, "PBE0": 146.0, "ωB97M-V": 146.7, "Hartree–Fock": 150.7, "MP2": 146.2, "CCSD(T)": 147.3, "ZBL": 154.6, "Kr–C": 99.29, "Molière": 126.2}, {"distance_Å": 1.3, "r²SCAN": 95.4, "LDA": 92.53, "PBE0": 95.3, "ωB97M-V": 95.78, "Hartree–Fock": 98.85, "MP2": 94.99, "CCSD(T)": 95.94, "ZBL": 104.8, "Kr–C": 62.67, "Molière": 77.55}, {"distance_Å": 1.4, "r²SCAN": 62.25, "LDA": 59.87, "PBE0": 62.23, "ωB97M-V": 62.59, "Hartree–Fock": 65.37, "MP2": 61.72, "CCSD(T)": 62.56, "ZBL": 72.31, "Kr–C": 39.83, "Molière": 47.92}, {"distance_Å": 1.5, "r²SCAN": 40.84, "LDA": 38.81, "PBE0": 40.88, "ωB97M-V": 41.16, "Hartree–Fock": 43.63, "MP2": 40.3, "CCSD(T)": 41.04, "ZBL": 50.68, "Kr–C": 25.46, "Molière": 29.76}, {"distance_Å": 1.6, "r²SCAN": 26.88, "LDA": 25.12, "PBE0": 26.97, "ωB97M-V": 27.18, "Hartree–Fock": 29.46, "MP2": 26.4, "CCSD(T)": 27.05, "ZBL": 36.02, "Kr–C": 16.36, "Molière": 18.57}, {"distance_Å": 1.8, "r²SCAN": 11.65, "LDA": 10.25, "PBE0": 11.76, "ωB97M-V": 11.88, "Hartree–Fock": 13.89, "MP2": 11.36, "CCSD(T)": 11.83, "ZBL": 18.86, "Kr–C": 6.831, "Molière": 7.31}, {"distance_Å": 2.0, "r²SCAN": 4.923, "LDA": 3.779, "PBE0": 5.013, "ωB97M-V": 5.091, "Hartree–Fock": 6.87, "MP2": 4.858, "CCSD(T)": 5.134, "ZBL": 10.26, "Kr–C": 2.89, "Molière": 2.914}, {"distance_Å": 2.2, "r²SCAN": 1.965, "LDA": 1.006, "PBE0": 2.021, "ωB97M-V": 2.073, "Hartree–Fock": 3.444, "MP2": 2.112, "CCSD(T)": 2.199, "ZBL": 5.74, "Kr–C": 1.235, "Molière": 1.173}, {"distance_Å": 2.4, "r²SCAN": 0.75, "LDA": -0.073, "PBE0": 0.773, "ωB97M-V": 0.808, "Hartree–Fock": 1.627, "MP2": 1.057, "CCSD(T)": 0.997, "ZBL": 3.281, "Kr–C": 0.532, "Molière": 0.476}, {"distance_Å": 2.6, "r²SCAN": 0.07, "LDA": -0.364, "PBE0": 0.158, "ωB97M-V": 0.209, "Hartree–Fock": 0.762, "MP2": 0.386, "CCSD(T)": 0.369, "ZBL": 1.905, "Kr–C": 0.231, "Molière": 0.195}, {"distance_Å": 2.8, "r²SCAN": -0.22, "LDA": -0.525, "PBE0": -0.143, "ωB97M-V": -0.083, "Hartree–Fock": 0.378, "MP2": 0.117, "CCSD(T)": 0.065, "ZBL": 1.119, "Kr–C": 0.101, "Molière": 0.08}], "closest_approach": {"about": "The turning point of a head-on collision with that energy in the centre-of-mass frame, by interpolating each method's energies.", "values": [{"energy_eV": 1, "distance_Å": {"r²SCAN": 2.348, "LDA": 2.201, "PBE0": 2.351, "ωB97M-V": 2.358, "Hartree–Fock": 2.527, "MP2": 2.413, "CCSD(T)": 2.399, "ZBL": 2.843, "Kr–C": 2.25, "Molière": 2.235}, "formulas'_errors_in_%_of_r²SCAN's_distance": {"ZBL": 21.1, "Kr–C": -4.2, "Molière": -4.8}, "of_the_methods_but_Hartree–Fock": {"spread_in_%_of_r²SCAN's_distance": 9.1, "against_ZBL": "all stop the atoms closer together"}}, {"energy_eV": 3, "distance_Å": {"r²SCAN": 2.109, "LDA": 2.041, "PBE0": 2.114, "ωB97M-V": 2.119, "Hartree–Fock": 2.238, "MP2": 2.113, "CCSD(T)": 2.126, "ZBL": 2.433, "Kr–C": 1.991, "Molière": 1.994}, "formulas'_errors_in_%_of_r²SCAN's_distance": {"ZBL": 15.4, "Kr–C": -5.6, "Molière": -5.5}, "of_the_methods_but_Hartree–Fock": {"spread_in_%_of_r²SCAN's_distance": 4.0, "against_ZBL": "all stop the atoms closer together"}}, {"energy_eV": 10, "distance_Å": {"r²SCAN": 1.836, "LDA": 1.805, "PBE0": 1.839, "ωB97M-V": 1.841, "Hartree–Fock": 1.892, "MP2": 1.83, "CCSD(T)": 1.84, "ZBL": 2.009, "Kr–C": 1.712, "Molière": 1.732}, "formulas'_errors_in_%_of_r²SCAN's_distance": {"ZBL": 9.4, "Kr–C": -6.7, "Molière": -5.6}, "of_the_methods_but_Hartree–Fock": {"spread_in_%_of_r²SCAN's_distance": 2.0, "against_ZBL": "all stop the atoms closer together"}}, {"energy_eV": 30, "distance_Å": {"r²SCAN": 1.574, "LDA": 1.559, "PBE0": 1.574, "ωB97M-V": 1.576, "Hartree–Fock": 1.595, "MP2": 1.57, "CCSD(T)": 1.575, "ZBL": 1.655, "Kr–C": 1.463, "Molière": 1.498}, "formulas'_errors_in_%_of_r²SCAN's_distance": {"ZBL": 5.2, "Kr–C": -7.0, "Molière": -4.8}, "of_the_methods_but_Hartree–Fock": {"spread_in_%_of_r²SCAN's_distance": 1.1, "against_ZBL": "all stop the atoms closer together"}}, {"energy_eV": 100, "distance_Å": {"r²SCAN": 1.289, "LDA": 1.282, "PBE0": 1.289, "ωB97M-V": 1.29, "Hartree–Fock": 1.297, "MP2": 1.288, "CCSD(T)": 1.29, "ZBL": 1.312, "Kr–C": 1.198, "Molière": 1.248}, "formulas'_errors_in_%_of_r²SCAN's_distance": {"ZBL": 1.8, "Kr–C": -7.0, "Molière": -3.2}, "of_the_methods_but_Hartree–Fock": {"spread_in_%_of_r²SCAN's_distance": 0.6, "against_ZBL": "all stop the atoms closer together"}}, {"energy_eV": 300, "distance_Å": {"r²SCAN": 1.034, "LDA": 1.03, "PBE0": 1.034, "ωB97M-V": 1.035, "Hartree–Fock": 1.039, "MP2": 1.035, "CCSD(T)": 1.036, "ZBL": 1.04, "Kr–C": 0.968, "Molière": 1.026}, "formulas'_errors_in_%_of_r²SCAN's_distance": {"ZBL": 0.6, "Kr–C": -6.4, "Molière": -0.8}, "of_the_methods_but_Hartree–Fock": {"spread_in_%_of_r²SCAN's_distance": 0.5, "against_ZBL": "all stop the atoms closer together"}}, {"energy_eV": 1000, "distance_Å": {"r²SCAN": 0.773, "LDA": 0.771, "PBE0": 0.773, "ωB97M-V": 0.773, "Hartree–Fock": 0.775, "ZBL": 0.781, "Kr–C": 0.734, "Molière": 0.793}, "formulas'_errors_in_%_of_r²SCAN's_distance": {"ZBL": 1.0, "Kr–C": -5.0, "Molière": 2.6}, "of_the_methods_but_Hartree–Fock": {"spread_in_%_of_r²SCAN's_distance": 0.3, "against_ZBL": "all stop the atoms closer together"}}, {"energy_eV": 3000, "distance_Å": {"r²SCAN": 0.568, "LDA": 0.567, "PBE0": 0.568, "ωB97M-V": 0.568, "Hartree–Fock": 0.568, "ZBL": 0.577, "Kr–C": 0.546, "Molière": 0.595}, "formulas'_errors_in_%_of_r²SCAN's_distance": {"ZBL": 1.7, "Kr–C": -3.8, "Molière": 4.8}, "of_the_methods_but_Hartree–Fock": {"spread_in_%_of_r²SCAN's_distance": 0.2, "against_ZBL": "all stop the atoms closer together"}}]}, "momentum_transfer_cross_section": {"about": "The classical scattering integral of 1 − cos θ over the impact area, at that energy in the centre-of-mass frame, by our own quadrature. A calculated curve counts only where it's positive, so the pair's attraction is left out. The nuclear stopping is the energy that the moving atom loses to one at rest, integrated over the impact area, and so is that area times half its loss in a head-on collision. It's for the elements' mean masses, and leaves out electronic stopping.", "values": [{"energy_eV": 100, "area_Å²": {"r²SCAN": 5.89, "LDA": 5.83, "PBE0": 5.89, "ωB97M-V": 5.9, "Hartree–Fock": 5.97, "MP2": 5.87, "CCSD(T)": 5.89, "ZBL": 6.2, "Kr–C": 5.08, "Molière": 5.44}, "formulas'_errors_in_%_of_r²SCAN's_area": {"ZBL": 5.3, "Kr–C": -13.8, "Molière": -7.7}, "nuclear_stopping": {"Cd on Bi": {"energy_in_the_laboratory_eV": 154, "eV_Å²": {"r²SCAN": 412.0, "ZBL": 434.0}}, "Bi on Cd": {"energy_in_the_laboratory_eV": 286, "eV_Å²": {"r²SCAN": 766.0, "ZBL": 806.0}}}}, {"energy_eV": 300, "area_Å²": {"r²SCAN": 3.91, "LDA": 3.88, "PBE0": 3.91, "ωB97M-V": 3.91, "Hartree–Fock": 3.94, "MP2": 3.91, "CCSD(T)": 3.92, "ZBL": 3.96, "Kr–C": 3.39, "Molière": 3.76}, "formulas'_errors_in_%_of_r²SCAN's_area": {"ZBL": 1.3, "Kr–C": -13.1, "Molière": -3.8}, "nuclear_stopping": {"Cd on Bi": {"energy_in_the_laboratory_eV": 461, "eV_Å²": {"r²SCAN": 820.0, "ZBL": 830.0}}, "Bi on Cd": {"energy_in_the_laboratory_eV": 858, "eV_Å²": {"r²SCAN": 1520.0, "ZBL": 1540.0}}}}, {"energy_eV": 1000, "area_Å²": {"r²SCAN": 2.26, "LDA": 2.25, "PBE0": 2.26, "ωB97M-V": 2.27, "Hartree–Fock": 2.28, "ZBL": 2.29, "Kr–C": 2.02, "Molière": 2.33}, "formulas'_errors_in_%_of_r²SCAN's_area": {"ZBL": 1.1, "Kr–C": -10.8, "Molière": 2.8}, "nuclear_stopping": {"Cd on Bi": {"energy_in_the_laboratory_eV": 1538, "eV_Å²": {"r²SCAN": 1580.0, "ZBL": 1600.0}}, "Bi on Cd": {"energy_in_the_laboratory_eV": 2859, "eV_Å²": {"r²SCAN": 2940.0, "ZBL": 2980.0}}}}, {"energy_eV": 3000, "area_Å²": {"r²SCAN": 1.27, "LDA": 1.26, "PBE0": 1.27, "ωB97M-V": 1.27, "Hartree–Fock": 1.27, "ZBL": 1.3, "Kr–C": 1.16, "Molière": 1.37}, "formulas'_errors_in_%_of_r²SCAN's_area": {"ZBL": 2.2, "Kr–C": -8.8, "Molière": 7.9}, "nuclear_stopping": {"Cd on Bi": {"energy_in_the_laboratory_eV": 4614, "eV_Å²": {"r²SCAN": 2660.0, "ZBL": 2720.0}}, "Bi on Cd": {"energy_in_the_laboratory_eV": 8577, "eV_Å²": {"r²SCAN": 4950.0, "ZBL": 5060.0}}}}]}, "electronic_states": {"about": "In r²SCAN. The screening is the energy as a share of the bare nuclei's repulsion. The spin is the excess of electrons with one spin over those with the other, or 2S. Where S² is well over S(S + 1), the determinant mixes several spin states, and its spin needn't be the true ground state's. Other methods' spins are given where their lowest configuration's differs. A dipole is positive if the second atom's end is. The next configuration's energy is over the lowest's, and is given only where one that was run lies within 1 eV. It has to differ in its numbers of σ, π, δ or φ electrons, or of doubly filled orbitals.", "values": [{"distance_Å": 0.4, "screening": 0.0608, "electrons": "46 σ, 53 π, 24 δ, 8 φ", "spin": 1, "S²": 0.85, "highest_filled_level_eV": -3.94, "dipole_D": 0.99, "next_configuration_eV": 0.69, "starts_tried": 13}, {"distance_Å": 0.45, "screening": 0.048, "electrons": "46 σ, 52 π, 25 δ, 8 φ", "spin": 1, "S²": 0.75, "highest_filled_level_eV": -2.93, "dipole_D": 3.52, "next_configuration_eV": 0.38, "starts_tried": 16}, {"distance_Å": 0.5, "screening": 0.0387, "electrons": "46 σ, 52 π, 25 δ, 8 φ", "spin": 1, "S²": 0.75, "highest_filled_level_eV": -3.14, "dipole_D": 3.09, "starts_tried": 16}, {"distance_Å": 0.6, "screening": 0.0262, "electrons": "46 σ, 53 π, 25 δ, 7 φ", "spin": 1, "S²": 1.77, "highest_filled_level_eV": -2.67, "dipole_D": 1.97, "spin_in_other_methods": {"Hartree–Fock": 5}, "next_configuration_eV": 0.45, "starts_tried": 27}, {"distance_Å": 0.7, "screening": 0.0178, "electrons": "46 σ, 56 π, 25 δ, 4 φ", "spin": 1, "S²": 0.76, "highest_filled_level_eV": -2.42, "dipole_D": 0.73, "next_configuration_eV": 0.6, "starts_tried": 13}, {"distance_Å": 0.8, "screening": 0.0122, "electrons": "47 σ, 56 π, 24 δ, 4 φ", "spin": 1, "S²": 0.75, "highest_filled_level_eV": -1.62, "dipole_D": -0.02, "next_configuration_eV": 0.06, "starts_tried": 10}, {"distance_Å": 0.9, "screening": 0.00855, "electrons": "47 σ, 56 π, 24 δ, 4 φ", "spin": 1, "S²": 0.75, "highest_filled_level_eV": -1.61, "dipole_D": -6.4, "next_configuration_eV": 0.74, "starts_tried": 8}, {"distance_Å": 1.0, "screening": 0.00608, "electrons": "47 σ, 56 π, 24 δ, 4 φ", "spin": 1, "S²": 0.75, "highest_filled_level_eV": -2.83, "dipole_D": -0.72, "starts_tried": 8}, {"distance_Å": 1.1, "screening": 0.00432, "electrons": "47 σ, 56 π, 24 δ, 4 φ", "spin": 1, "S²": 0.76, "highest_filled_level_eV": -5.62, "dipole_D": 0.39, "starts_tried": 7}, {"distance_Å": 1.2, "screening": 0.00306, "electrons": "47 σ, 56 π, 24 δ, 4 φ", "spin": 1, "S²": 0.76, "highest_filled_level_eV": -6.19, "dipole_D": 0.05, "next_configuration_eV": 0.94, "starts_tried": 6}, {"distance_Å": 1.3, "screening": 0.00216, "electrons": "48 σ, 55 π, 24 δ, 4 φ", "spin": 1, "S²": 0.76, "highest_filled_level_eV": -5.9, "dipole_D": 0.38, "next_configuration_eV": 0.08, "starts_tried": 6}, {"distance_Å": 1.4, "screening": 0.00152, "electrons": "48 σ, 55 π, 24 δ, 4 φ", "spin": 1, "S²": 0.76, "highest_filled_level_eV": -5.54, "dipole_D": 0.0, "next_configuration_eV": 0.74, "starts_tried": 6}, {"distance_Å": 1.5, "screening": 0.00107, "electrons": "48 σ, 55 π, 24 δ, 4 φ", "spin": 1, "S²": 0.76, "highest_filled_level_eV": -5.29, "dipole_D": -0.39, "starts_tried": 9}, {"distance_Å": 1.6, "screening": 0.00075, "electrons": "48 σ, 55 π, 24 δ, 4 φ", "spin": 1, "S²": 0.76, "highest_filled_level_eV": -5.1, "dipole_D": -0.75, "starts_tried": 10}, {"distance_Å": 1.8, "screening": 0.000366, "electrons": "48 σ, 55 π, 24 δ, 4 φ", "spin": 1, "S²": 0.76, "highest_filled_level_eV": -4.82, "dipole_D": -1.37, "starts_tried": 10}, {"distance_Å": 2.0, "screening": 0.000172, "electrons": "48 σ, 55 π, 24 δ, 4 φ", "spin": 1, "S²": 0.76, "highest_filled_level_eV": -4.59, "dipole_D": -1.89, "next_configuration_eV": 0.94, "starts_tried": 12}, {"distance_Å": 2.2, "screening": 7.54e-05, "electrons": "48 σ, 55 π, 24 δ, 4 φ", "spin": 1, "S²": 0.76, "highest_filled_level_eV": -4.39, "dipole_D": -2.31, "spin_in_other_methods": {"Hartree–Fock": 3}, "next_configuration_eV": 0.45, "starts_tried": 14}, {"distance_Å": 2.4, "screening": 3.14e-05, "electrons": "48 σ, 55 π, 24 δ, 4 φ", "spin": 1, "S²": 0.76, "highest_filled_level_eV": -4.22, "dipole_D": -2.64, "spin_in_other_methods": {"Hartree–Fock": 3, "MP2": 3}, "next_configuration_eV": 0.05, "starts_tried": 15}, {"distance_Å": 2.6, "screening": 3.17e-06, "electrons": "49 σ, 54 π, 24 δ, 4 φ", "spin": 3, "S²": 3.76, "highest_filled_level_eV": -4.28, "dipole_D": 0.32, "spin_in_other_methods": {"LDA": 1}, "next_configuration_eV": 0.29, "starts_tried": 14}, {"distance_Å": 2.8, "screening": -1.07e-05, "electrons": "49 σ, 54 π, 24 δ, 4 φ", "spin": 3, "S²": 3.77, "highest_filled_level_eV": -4.43, "dipole_D": 0.09, "next_configuration_eV": 0.58, "starts_tried": 14}]}, "convergence_with_the_basis": [{"distance_Å": 0.6, "r²SCAN_eV": {"double_zeta": 2540.6, "triple_zeta": 2507.9, "quadruple_zeta": 2493.2}, "triple_over_quadruple_in_%": 0.6}, {"distance_Å": 1.0, "r²SCAN_eV": {"double_zeta": 355.7, "triple_zeta": 348.6, "quadruple_zeta": 346.8}, "triple_over_quadruple_in_%": 0.5}, {"distance_Å": 1.6, "r²SCAN_eV": {"double_zeta": 27.42, "triple_zeta": 26.88, "quadruple_zeta": 26.77}, "triple_over_quadruple_in_%": 0.4}, {"distance_Å": 2.2, "r²SCAN_eV": {"double_zeta": 2.044, "triple_zeta": 1.965, "quadruple_zeta": 1.936}, "triple_over_quadruple_in_%": 1.5}], "against_VASP": {"about": "How close VASP's PAW files can come. These are other runs than those above: r²SCAN without spin and with Fermi smearing of 0.3 eV, for the pair and its atoms, so that both codes treat spin and occupations alike. The values are free energies. VASP had its PBE-made files, a cubic box of 11 Å and the stated cutoff. Its error is against PySCF with all electrons, and includes those of its frozen cores, its overlapping spheres, its cutoff and its box, and that of PySCF's basis. The box's reached 3.5% in tests with Cs, at 3 eV. VASP's error is given as a percentage only where the all-electron repulsion is over 3 eV. A null is a run that didn't converge or finish, as VASP's may not where its spheres overlap far.", "values": [{"distance_Å": 1.1, "all_electrons_eV": 224.7, "VASP_eV": {"Cd and Bi at 400 eV": 47.35, "Cd and Bi_d at 400 eV": 140.7, "Cd_sv_GW and Bi_sv_GW at 900 eV": 227.3}, "error_in_%": {"Cd and Bi at 400 eV": -78.9, "Cd and Bi_d at 400 eV": -37.4, "Cd_sv_GW and Bi_sv_GW at 900 eV": 1.2}}, {"distance_Å": 1.2, "all_electrons_eV": 145.4, "VASP_eV": {"Cd and Bi at 400 eV": 36.14, "Cd and Bi_d at 400 eV": 97.05, "Cd_sv_GW and Bi_sv_GW at 900 eV": 146.8}, "error_in_%": {"Cd and Bi at 400 eV": -75.1, "Cd and Bi_d at 400 eV": -33.3, "Cd_sv_GW and Bi_sv_GW at 900 eV": 0.9}}, {"distance_Å": 1.3, "all_electrons_eV": 94.19, "VASP_eV": {"Cd and Bi at 400 eV": 28.96, "Cd and Bi_d at 400 eV": 68.18, "Cd_sv_GW and Bi_sv_GW at 900 eV": 96.11}, "error_in_%": {"Cd and Bi at 400 eV": -69.3, "Cd and Bi_d at 400 eV": -27.6, "Cd_sv_GW and Bi_sv_GW at 900 eV": 2.0}}, {"distance_Å": 1.4, "all_electrons_eV": 61.16, "VASP_eV": {"Cd and Bi at 400 eV": 23.74, "Cd and Bi_d at 400 eV": 48.39, "Cd_sv_GW and Bi_sv_GW at 900 eV": 62.89}, "error_in_%": {"Cd and Bi at 400 eV": -61.2, "Cd and Bi_d at 400 eV": -20.9, "Cd_sv_GW and Bi_sv_GW at 900 eV": 2.8}}, {"distance_Å": 1.5, "all_electrons_eV": 39.77, "VASP_eV": {"Cd and Bi at 400 eV": 19.36, "Cd and Bi_d at 400 eV": 34.27, "Cd_sv_GW and Bi_sv_GW at 900 eV": 40.82}, "error_in_%": {"Cd and Bi at 400 eV": -51.3, "Cd and Bi_d at 400 eV": -13.8, "Cd_sv_GW and Bi_sv_GW at 900 eV": 2.6}}, {"distance_Å": 1.6, "all_electrons_eV": 25.82, "VASP_eV": {"Cd and Bi at 400 eV": 15.38, "Cd and Bi_d at 400 eV": 23.93, "Cd_sv_GW and Bi_sv_GW at 900 eV": 26.32}, "error_in_%": {"Cd and Bi at 400 eV": -40.4, "Cd and Bi_d at 400 eV": -7.3, "Cd_sv_GW and Bi_sv_GW at 900 eV": 1.9}}, {"distance_Å": 1.8, "all_electrons_eV": 10.58, "VASP_eV": {"Cd and Bi at 400 eV": 8.529, "Cd and Bi_d at 400 eV": 10.79, "Cd_sv_GW and Bi_sv_GW at 900 eV": 10.7}, "error_in_%": {"Cd and Bi at 400 eV": -19.4, "Cd and Bi_d at 400 eV": 1.9, "Cd_sv_GW and Bi_sv_GW at 900 eV": 1.1}}, {"distance_Å": 2.0, "all_electrons_eV": 3.858, "VASP_eV": {"Cd and Bi at 400 eV": 3.69, "Cd and Bi_d at 400 eV": 4.069, "Cd_sv_GW and Bi_sv_GW at 900 eV": 3.889}, "error_in_%": {"Cd and Bi at 400 eV": -4.3, "Cd and Bi_d at 400 eV": 5.5, "Cd_sv_GW and Bi_sv_GW at 900 eV": 0.8}}, {"distance_Å": 2.2, "all_electrons_eV": 0.895, "VASP_eV": {"Cd and Bi at 400 eV": 0.946, "Cd and Bi_d at 400 eV": 0.979, "Cd_sv_GW and Bi_sv_GW at 900 eV": 0.906}}, {"distance_Å": 2.4, "all_electrons_eV": -0.351, "VASP_eV": {"Cd and Bi at 400 eV": -0.315, "Cd and Bi_d at 400 eV": -0.315, "Cd_sv_GW and Bi_sv_GW at 900 eV": -0.343}}]}, "run_times": ["a free atom's levels in PySCF, in r²SCAN and then Hartree–Fock, to choose its frozen core, 2 runs (1 atoms): 3 to 11 s each on 16 vCPUs (AMD EPYC, Intel Xeon).", "all-electron runs of a free atom in PySCF: a search of its configurations in r²SCAN, and then LDA, PBE0, ωB97M-V, Hartree–Fock, MP2 and CCSD(T), 2 runs (1 atoms): 19 to 89 s each on 16 vCPUs (AMD EPYC, Intel Xeon).", "all-electron runs of the pair at each distance in PySCF: a search of its configurations in r²SCAN, and then LDA, PBE0, ωB97M-V, Hartree–Fock, MP2 and CCSD(T) (2 atoms): 6,619 s on 32 vCPUs (AMD EPYC).", "a search of the pair's configurations, in all-electron Hartree–Fock in PySCF (2 atoms): 3,821 s on 32 vCPUs (Intel Xeon).", "all-electron r²SCAN single points without spin in PySCF, of the pair and its atoms (2 atoms): 374 s on 16 vCPUs (AMD EPYC)."]}